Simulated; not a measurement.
{"formula": "WMo3Se8", "space_group": "P-6m2", "property": "surface energy and band edges", "of": {"face": "(0 0 0 1)", "terminations": ["Se, with Mo at 1.66 Å, Se at 3.32 Å, Se at 6.55 Å, Mo at 8.20 Å, Se at 9.86 Å, Se at 13.10 Å and W at 14.76 Å beneath it as cut", "Se, with Mo at 1.66 Å, Se at 3.32 Å, Se at 6.55 Å and W at 8.22 Å beneath it as cut"]}, "method": {"name": "r²SCAN+rVV10 on a slab, with HSE06 for the band edges that are marked so", "program": "dft", "known_error": "In our tests on ten faces, ionisation energies were on average 0.4 eV off in HSE06 and 0.8 in r²SCAN, and up to 1.1 and 1.7 too low (MgO), and seven faces' affinities 0.3 and 0.4 eV off on average, and up to 0.9 and 1.2; the surface energy is untested."}, "notes": ["Layers, chains or molecules can stay where they began, with forces under the limit, so the outer atoms' moves are unsure.", "The cut breaks no bond between nearest neighbours.", "The slab's two sides differ, so its energy and stress are their means, and any pair of numbers is in the order of the terminations.", "The slab is bare and stoichiometric. A learned potential (PET-OMat) chose its cut, and r²SCAN+rVV10 relaxed it from the crystal's own positions, with its middle held. A reconstruction may have been missed.", "The values leave out spin–orbit coupling."], "caution": "The crystal's structure or ground state is in some doubt; see the notes after the results.", "values": {"mean_surface_energy_J_per_m2": 0.2, "cleavage_energy_meV_per_A2": 24.8, "ionisation_energy_eV": [5.15, 5.15], "electron_affinity_eV": [4.17, 4.17], "ionisation_energy_hse06_eV": [5.31, 5.31], "electron_affinity_hse06_eV": [3.94, 3.94], "mean_tensile_surface_stress_averaged_over_directions_N_per_m": 0.0, "outer_atoms_move_out_from_slab_middle_A": [{"Se": 0.0}, {"Se": 0.0}]}, "structure": {"cell": {"a": 3.304, "c": 26.212}, "sites": [["W", "1a", 0, 0, 0], ["Mo", "1b", 0, 0, 0.5], ["Mo", "2h", "1/3", "2/3", 0.2502], ["Se", "2g", 0, 0, 0.187], ["Se", "2g", 0, 0, 0.3135], ["Se", "2h", "1/3", "2/3", 0.0635], ["Se", "2h", "1/3", "2/3", 0.4368]], "relaxed_in": "r²SCAN+rVV10", "starting_structure": "a calculated one from the Alexandria database", "slab": {"atoms": 24, "thickness_A": 52.4, "surface_cell": {"a": 3.3, "b": 3.3, "gamma": 120.0}}}, "ground_state": {"method": "r²SCAN+rVV10", "program": "dft", "energy_above_hull_meV_per_atom": 0, "magnetic_order": "none"}, "notes_on_the_results": {"notes": ["Another cut of this face gives 0.2 J/m², as the mean of its two sides.", "The remaining notes are on the crystal's structure and ground state.", "The crystal's relaxation began in space group P3m1 with 12 atoms in the primitive cell, and ended within 0.03 Å of the higher symmetry of space group P-6m2.", "At its size, the gap in r²SCAN+rVV10 is typically 20 to 40% too narrow, by our tests, and can be under half the real one."]}, "run_times": {"this_property": ["The learned potential PET-OMat, first guess at the structure, which DFT may not use (12 atoms): 11 s on 4 vCPUs (AMD EPYC).", "The learned potential PET-OMat, screening and relaxations of candidate slabs, 2 runs: 2.7 min (at most 176 atoms, 1 face) and 5.8 min (at most 128 atoms, 14 faces) on 16 vCPUs (AMD EPYC).", "r²SCAN+rVV10 single point, 4 runs (24 atoms, 81 k-points, cell with vacuum): 18 to 22 s each on 16 vCPUs (AMD EPYC), summing to 79 s.", "r²SCAN+rVV10 single point, 5 runs (12 atoms): from 11 s (25 k-points, cell with vacuum) to 27 s (162 k-points) on 4 vCPUs (AMD EPYC), summing to 88 s.", "r²SCAN+rVV10 relaxation in a fixed cell, 4 runs (49 k-points, cell with vacuum): from 8 s (12 atoms, 3 steps) to 20 s (24 atoms, 2 steps) on 16 vCPUs (AMD EPYC), summing to 56 s.", "r²SCAN+rVV10 single point with band energies, 2 runs (24 atoms, 81 k-points, bands at 19 k-points, cell with vacuum): 28 to 54 s each on 16 vCPUs.", "r²SCAN+rVV10 single point with band energies, 2 runs (12 atoms, bands at 1 k-point): 14 s (64 k-points) and 18 s (162 k-points) on 4 vCPUs (AMD EPYC).", "HSE06 single point with band energies (12 atoms, 64 k-points, bands at 2 k-points): 96 s on 16 vCPUs (AMD EPYC).", "HSE06 single point, 3 runs (12 atoms): from 30 s (64 k-points) to 48 s (25 k-points, cell with vacuum) on 16 vCPUs (AMD EPYC), summing to 2.1 min.", "Together these used 4.3 vCPU-hours.", "These runs were for 2 cuts of its faces together."]}}